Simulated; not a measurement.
{"formula": "Li2BaS2", "space_group": "I4/mmm", "property": "spin–orbit splittings at the band edges", "method": {"name": "r²SCAN with spin–orbit coupling", "program": "dft", "known_error": "In our tests on 11 semiconductors with no atom heavier than tellurium, r²SCAN's split-off energies were typically 5% under the measured ones (in Carrier and Wei, arXiv:cond-mat/0403409), while its gaps are usually too narrow, and its spin splittings have had only one test against measurement (Sakano et al., arXiv:1205.3005)."}, "notes": ["The bands, and so the gap, were made self-consistent with spin–orbit coupling, with no atom moved.", "The crystal has an inversion, which with time reversal keeps every level twofold, so no band's spins are split.", "The remaining notes are on the crystal's structure and ground state.", "The gap in r²SCAN is typically 20 to 30% too narrow, by our tests."], "values": {"r²SCAN_gap_without_the_coupling_eV": 2.38, "r²SCAN_gap_with_the_coupling_eV": 2.37, "valence_top_at": "Γ", "conduction_bottom_at": "Γ", "valence_spin_splitting_meV": 0, "valence_spin_splitting_coefficient_α_eV_Å": 0, "conduction_spin_splitting_meV": 0, "conduction_spin_splitting_coefficient_α_eV_Å": 0}, "structure": {"cell": {"a": 3.968, "c": 12.915}, "sites": [["Li", "4d", 0, 0.5, 0.25], ["Ba", "2a", 0, 0, 0], ["S", "4e", 0, 0, 0.3599]], "relaxed_in": "r²SCAN", "starting_structure": "a calculated one from the Alexandria database"}, "ground_state": {"method": "r²SCAN", "program": "dft", "energy_above_hull_meV_per_atom": 26, "magnetic_order": "none"}, "notes_on_the_results": {"notes": ["Without the coupling, neither edge is a threefold level that lies clear of the other bands, so no split-off energy is given."]}, "run_times": {"this_property": ["r²SCAN+SOC single point with band energies (5 atoms, 100 k-points, with a search for the band edges over many further k-points): 8 s on 16 vCPUs (Intel Xeon)."]}}